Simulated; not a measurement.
{"formula": "C14H14N12O6Zn", "space_group": "P-1", "property": "Bader charges", "method": {"name": "r²SCAN+rVV10, with Bader's analysis of the density", "program": "our DFT code", "known_error": "In our tests on over 100 crystals, our DFT code's and VASP's mean charges of an element differed by 0.01 e in the median, and by about 0.3 e at most, in perchlorates, where our DFT code's match a calculation with all the electrons."}, "notes": ["Sites are numbered by element in the order of the structure's list, and are given only where an element's atoms differ by 0.05 e or more.", "A Bader charge is not an oxidation state: in a salt it's usually smaller, and in an alloy it also counts how the atoms share the space.", "Our own script averages the atoms' charges, and gives any maximum of the density on a bond between two like atoms of a non-metal or metalloid to those atoms.", "The remaining notes are on the crystal's structure and ground state.", "The gap in r²SCAN+rVV10 is typically 20 to 30% too narrow, by our tests."], "structure": {"cell": {"a": 7.336, "b": 7.934, "c": 8.598, "alpha": 90.79, "beta": 95.72, "gamma": 115.65}, "sites": [["Zn", "1a", 0, 0, 0], ["C", "2i", 0.1553, 0.2563, 0.4936], ["C", "2i", 0.1636, 0.8841, 0.7275], ["C", "2i", 0.1699, 0.7959, 0.5887], ["C", "2i", 0.1616, 0.164, 0.3561], ["C", "2i", 0.1993, 0.5989, 0.1982], ["C", "2i", 0.2153, 0.7873, 0.1438], ["C", "2i", 0.3308, 0.3354, 0.6133], ["O", "2i", 0.0553, 0.7741, 0.0635], ["O", "2i", 0.3107, 0.1684, 0.0032], ["O", "2i", 0.3739, 0.9328, 0.1838], ["N", "2i", 0.0106, 0.723, 0.4793], ["N", "2i", 0.0029, 0.0973, 0.245], ["N", "2i", 0.3517, 0.4566, 0.7333], ["N", "2i", 0.3931, 0.6037, 0.2583], ["N", "2i", 0.4735, 0.5074, 0.1868], ["N", "2i", 0.491, 0.2967, 0.6158], ["H", "2i", 0.0993, 0.5625, 0.2908], ["H", "2i", 0.1335, 0.4911, 0.1021], ["H", "2i", 0.2944, 0.9428, 0.8153], ["H", "2i", 0.2948, 0.1446, 0.3349], ["H", "2i", 0.3067, 0.7837, 0.5658], ["H", "2i", 0.359, 0.2957, 1.0497], ["H", "2i", 0.3649, 0.1005, 0.0764]], "relaxed_in": "r²SCAN+rVV10", "starting_structure": "a measured one from the Crystallography Open Database"}, "values": {"mean_charges_e": {"Zn": 1.39, "C": 0.77, "O": -1.26, "N": -0.7, "H": 0.28}, "charges_of_unlike_sites_e": {"C1": 0.59, "C2": 0.54, "C3": 0.58, "C4": 0.56, "C5": 0.28, "C6": 1.79, "C7": 1.02, "N1": -1.24, "N2": -1.31, "N3": -0.58, "N4": -0.34, "N5": -0.11, "N6": -0.64, "H1": 0.14, "H2": 0.14, "H3": 0.16, "H4": 0.13, "H5": 0.12, "H6": 0.63, "H7": 0.64}, "mean_basin_volumes_Å3": {"Zn": 9.0, "C": 8.1, "O": 16.4, "N": 13.1, "H": 4.5}}, "ground_state": {"method": "r²SCAN+rVV10", "program": "our DFT code", "energy_above_hull_meV_per_atom": 254, "magnetic_order": "none"}, "notes_on_the_results": {"notes": ["The remaining notes are on the crystal's structure and ground state.", "Its volume ends 7% smaller than in the measured structure from which it began. The calculation leaves out thermal and zero-point expansion."]}, "run_times": {"this_property": ["Our DFT code, r²SCAN+rVV10 single point with Bader charges (47 atoms, 100 k-points): 30 s on 16 vCPUs (AMD EPYC)."]}}